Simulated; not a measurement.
{"fragment": "C2H5", "formula": "C2H5", "face": "θ-CuAl₂(001)", "about": "Part of a network of reactions for the thermal atomic layer deposition of CuAl2 on itself. The slab was cut from the crystal at rev-vdW-DF2's lattice (a = 6.044, c = 4.870 Å), and is 7.1 Å thick, with its lowest 55% of atoms held and Al outermost. In rev-vdW-DF2 it had the lowest surface energy of 29 endings of 9 low-index faces that aren't polar, each in its smallest cell, at chemical potentials midway between those of the film's equilibria with its two neighbouring solids. In rev-vdW-DF2's tests of this slab with Cl, CO and an adatom, a finer k-mesh than the energies' moved an energy of adsorption by up to 0.07 eV (5.8%), a wider cell (where the site was the same) by 0.02 eV (1.8%), and more held layers by 0.10 eV (8.0%), where the percentages are of those energies' mean size. The film is taken to be this form of the crystal, though it may grow in another, or be amorphous.", "method": "Plane-wave PAW DFT. rev-vdW-DF2 made the structures and vibrations, from starts that learned potentials proposed, and r²SCAN+rVV10, optB88-vdW and RPBE are single points on those structures. optB88-vdW is close kin to rev-vdW-DF2, so their agreement shows little, and RPBE has no dispersion, so it binds large fragments too weakly. A star marks what is adsorbed. Each fragment is alone in its cell on a clean face, where a film that grows is crowded and rough. Energies are electronic, with no zero-point energy unless they say so. The slab is Al64Cu24, with its lowest 48 atoms held, in a cell of 1.46 nm² by 25 Å, with a dipole correction. Its k-mesh is 3×3 for structures and 3×3 for energies, which are extrapolated from a Gaussian smearing of 0.2 eV. Each energy had a search for lower electronic states. rev-vdW-DF2's also tested for a magnet, and the other methods have spin only where it found one. Free molecules and solids were relaxed in rev-vdW-DF2 too, in cells and meshes of their own, and each method has one cutoff for them and the slab. Atoms count as bonded within 1.22 times the sum of their covalent radii plus 0.1 Å, and hollows of different stacking aren't told apart. Wavenumbers are with the slab held still, so by the reduced mass the stretch of a bond to one of its atoms is too low, by up to about half where that atom is much the lighter.", "search": "The learned potential PET-MAD relaxed 40 starts, which were made by docking it at random sites. It then tried 16 changes to the lowest. Another learned potential relaxed 96 more starts. DFT relaxed 5 of the proposed structures.", "known_errors": ["Against 9 binding energies of H, O and small molecules on Ru, Rh and Ir, derived from measurements, the mean absolute error was 0.33 eV (29% of the mean size) in rev-vdW-DF2, 0.49 (43%) in r²SCAN+rVV10, 0.33 (29%) in optB88-vdW and 0.29 (25%) in RPBE. In rev-vdW-DF2, all of them were too strong. RPBE's error is mostly that of NH₃ and two alkanes, which it binds too weakly or not at all. In rev-vdW-DF2, 7 differences between them of over 0.2 eV (0.61 on average) were 25% off, and 100% had the right sign. So rev-vdW-DF2 missed our pass mark (0.2 eV and 25%, with differences under 50% off and 85% right in sign). Trends between faces are barely tested. No measured case had a halogen, a precursor or a large ligand, or was on Mo or a compound.", "A random 75 early fragments were searched again, about three times as hard and from another seed. In rev-vdW-DF2 that found a state over 0.1 eV lower (3% of a mean formation energy) in 6 of them, by at most 0.8 eV. The larger ones among them had had about 50 to 65 starts on PET-MAD, where later ones have 112."], "formation_energy_eV": {"reaction": "2 CH4(g) → C2H5* + 1.5 H2(g)", "rev-vdW-DF2": 0.85, "r²SCAN+rVV10": 1.01, "optB88-vdW": 0.77, "RPBE": 1.36, "range": "0.59 eV, 59% of their mean size (0.24 eV without RPBE)", "signs": "agree"}, "in_rev-vdW-DF2": {"bonded": "C to 1 Al", "bonds_to_the_slab_Å": {"C1–Al(s)": [2.02]}, "own_bonds_Å": {"C1–H2": 1.11, "C1–H3": 1.1, "C1–C4": 1.53, "C4–H5": 1.1, "C4–H6": 1.1, "C4–H7": 1.1}, "bader_charge_e": -0.72, "bader_charges_e": {"C1": -0.62, "H2": -0.02, "H3": -0.03, "C4": 0.03, "H5": -0.04, "H6": -0.03, "H7": -0.01}, "work_function_eV": {"clean": 4.06, "with_it": 4.1}, "largest_move_of_a_slab_atom_Å": 0.55, "structure_Å": "C1 0.00 0.00 2.45; H2 -0.08 1.04 2.83; H3 -0.94 -0.51 2.72; C4 1.19 -0.71 3.10; H5 2.15 -0.22 2.84; H6 1.27 -1.76 2.77; H7 1.12 -0.72 4.20; Al(s) 0.16 0.18 0.45"}, "run_times": ["a search for a fragment's poses with the learned potential PET-MAD (95 atoms): 159 s on 16 vCPUs (AMD EPYC).", "relaxations with a learned potential, and not DFT (95 atoms): 18 s on one shared H100.", "rev-vdW-DF2 relaxation of a slab, 6 runs (88 to 95 atoms): 45 to 380 s each on 16 vCPUs (AMD EPYC).", "rev-vdW-DF2 single point on a slab, with a search for lower electronic states, 3 runs (88 to 95 atoms): 29 to 243 s each on 16 vCPUs (AMD EPYC).", "r²SCAN+rVV10 single point on a slab, with a search for lower electronic states, 2 runs (88 to 95 atoms): 112 to 172 s each on 16 vCPUs (AMD EPYC).", "optB88-vdW single point on a slab, with a search for lower electronic states, 2 runs (88 to 95 atoms): 32 to 55 s each on 16 vCPUs (AMD EPYC).", "RPBE single point on a slab, with a search for lower electronic states, 2 runs (88 to 95 atoms): 34 to 35 s each on 16 vCPUs (AMD EPYC).", "rev-vdW-DF2 force constants of an adsorbate by finite differences in the DFT code, 2 runs (95 atoms): 448 to 796 s each on 16 vCPUs (AMD EPYC)."]}